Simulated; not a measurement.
{"material": "amorphous Y₂Zr₂O₇ on GaN", "family": "amorphous insulators on GaN and silicon carbide", "design": {"channel": "GaN", "host": "Y", "guest": "Zr", "share": 0.5, "nitrogen": 0}, "what": "one cell of amorphous Y₂Zr₂O₇", "formula": "Y18Zr18O63", "method": "Quenched from the melt with the learned potential PET-MAD, which also gave the vibrations, and relaxed with its cell in r²SCAN (our DFT code). The gap with vibrations is from one snapshot, so its difference from the gap at rest is noisy. A gap is at Γ. It passes over one filled level for every 20 anions, and up to as many empty ones that are spread over fewer than ten atoms. The optical permittivity is from r²SCAN in VASP.", "check_against_measurements": {"summary": "Barriers for holes were compared with 18 photoemission values from three groups, mostly of simple oxides on GaN. A change of insulator within one group's values was 0.63 eV off, against 1.03 eV for predicting no change, but among the metal oxides alone it was hardly better than predicting no change. Barriers for electrons failed the same check (1.6 eV off, no better than no change), and oxynitrides, the interface's own dipole and the other properties are unchecked.", "properties": {"barrier for holes": {"bar": "missed, with an error in a change of 0.63 eV, where 0.5 was allowed and predicting no change gives 1.03", "least_change_taken_as_resolved": "0.65 eV"}}, "failed": {"barrier for electrons": "an error in a change of 1.63 eV, against a bar of 0.50 and 1.60 for predicting no change"}}, "known_limit": "Against 12 measured cases on GaN and SiC, ten of this method's conduction edges were within about 0.8 eV, as often high as low. MgO's was about 3 eV too low, and that of an oxide of Al and Ti 1.5 eV too high. So a change in the barrier for electrons between insulators was no better than predicting none.", "caveats": ["By our own rule, a cell is partly crystallised if its cations' strongest Bragg peak is over half a perfect crystal's. Glassy ones have 0.15 to 0.4 of it, and some lie between.", "The hybrid's gaps of these glasses can miss those of real films by about 2 eV either way. Silica's is 9.9 eV against a measured 8.9 (Afanas'ev and Stesmans, 2000), and MgO's barriers on GaN are 2.3 eV for holes and 0.1 for electrons, against a measured 1.2 and 2.8 (Supardan and colleagues, 2019)."], "quench_ps": 13.8, "partly_crystallised": false, "density_g_cm3": 5.339, "optical_permittivity_zz": 4.211, "gap_ev": {"r2scan": 4.291, "hse06": 5.362, "dielectric_dependent_pbe0": 6.005, "dielectric_dependent_pbe0_with_vibrations": 5.634}, "cations": {"Y": {"anions_around": 6.611, "median_bond_angstrom": 2.309}, "Zr": {"anions_around": 6.389, "median_bond_angstrom": 2.127}}, "largest_force_left_ev_angstrom": 0.066, "structure_from_learned_potential": {"lattice_angstrom": [[10.983, 0.0, 0.0], [0.0, 10.983, 0.0], [0.0, 0.0, 10.983]], "sites_fractional": [["O", 0.2292, 0.5896, 0.9727], ["Zr", 0.2699, 0.2206, 0.979], ["O", 0.5381, 0.7481, 0.0399], ["O", 0.2161, 0.3398, 0.1168], ["Zr", 0.8805, 0.4438, 0.5421], ["Zr", 0.999, 0.0142, 0.8587], ["O", 0.9795, 0.6427, 0.2101], ["Zr", 0.1061, 0.5245, 0.1219], ["O", 0.5047, 0.5566, 0.6038], ["O", 0.0109, 0.6426, 0.9768], ["Y", 0.6715, 0.2545, 0.3705], ["O", 0.3262, 0.5774, 0.4662], ["O", 0.7792, 0.9097, 0.0925], ["O", 0.0072, 0.6325, 0.7401], ["O", 0.1406, 0.7145, 0.4072], ["Y", 0.149, 0.986, 0.1592], ["Y", 0.7092, 0.9712, 0.8973], ["Y", 0.1438, 0.5928, 0.5713], ["O", 0.77, 0.6552, 0.0736], ["Y", 0.3293, 0.4854, 0.8348], ["O", 0.5447, 0.0733, 0.5504], ["O", 0.4909, 0.3358, 0.6745], ["Zr", 0.9643, 0.7656, 0.3721], ["Y", 0.9609, 0.2442, 0.089], ["O", 0.0918, 0.9327, 0.7306], ["O", 0.3131, 0.8157, 0.941], ["O", 0.7941, 0.8552, 0.3522], ["O", 0.7216, 0.3851, 0.874], ["O", 0.4339, 0.3001, 0.999], ["Zr", 0.4803, 0.1539, 0.7003], ["Zr", 0.9197, 0.7848, 0.0615], ["O", 0.8734, 0.8492, 0.8722], ["Y", 0.4105, 0.3951, 0.1975], ["O", 0.94, 0.6301, 0.5079], ["O", 0.2535, 0.4341, 0.6484], ["O", 0.2057, 0.3194, 0.8408], ["O", 0.6548, 0.4355, 0.1129], ["O", 0.9327, 0.3977, 0.736], ["O", 0.6251, 0.1611, 0.8176], ["Zr", 0.3153, 0.7308, 0.3634], ["Zr", 0.6333, 0.4654, 0.7124], ["Y", 0.6528, 0.785, 0.2076], ["Y", 0.2153, 0.0058, 0.5138], ["O", 0.4915, 0.6781, 0.2973], ["O", 0.4466, 0.5362, 0.0603], ["O", 0.3605, 0.0985, 0.8362], ["Zr", 0.3888, 0.4115, 0.5198], ["O", 0.2973, 0.1821, 0.6138], ["Y", 0.1386, 0.7487, 0.8519], ["Zr", 0.1406, 0.2781, 0.6614], ["O", 0.3394, 0.8431, 0.514], ["O", 0.5603, 0.0311, 0.0362], ["O", 0.3087, 0.3409, 0.3726], ["O", 0.2716, 0.6643, 0.7248], ["O", 0.0221, 0.1264, 0.2362], ["O", 0.7339, 0.6278, 0.3234], ["O", 0.5428, 0.422, 0.4003], ["Zr", 0.9077, 0.5227, 0.8688], ["Y", 0.6315, 0.2403, 0.037], ["O", 0.5176, 0.5568, 0.8324], ["O", 0.7436, 0.3189, 0.6223], ["O", 0.2547, 0.5943, 0.2109], ["Y", 0.444, 0.7489, 0.6677], ["O", 0.7951, 0.8892, 0.591], ["O", 0.9451, 0.4292, 0.0212], ["O", 0.8136, 0.3903, 0.3875], ["O", 0.0935, 0.1251, 0.9899], ["Y", 0.8382, 0.7258, 0.6765], ["Zr", 0.8137, 0.2383, 0.7843], ["O", 0.2553, 0.0681, 0.331], ["O", 0.3176, 0.0584, 0.071], ["O", 0.9897, 0.8752, 0.2139], ["O", 0.8309, 0.1561, 0.9594], ["O", 0.0193, 0.3991, 0.2357], ["Zr", 0.6181, 0.5734, 0.9921], ["O", 0.7754, 0.2133, 0.1954], ["Y", 0.4335, 0.0507, 0.235], ["O", 0.7791, 0.0924, 0.4363], ["Zr", 0.3569, 0.6943, 0.0794], ["O", 0.5834, 0.9496, 0.3075], ["O", 0.0691, 0.8872, 0.9914], ["O", 0.5862, 0.7709, 0.5243], ["O", 0.8294, 0.0515, 0.7535], ["O", 0.5221, 0.2258, 0.2305], ["Zr", 0.5962, 0.6021, 0.4346], ["Y", 0.1273, 0.2664, 0.3464], ["Zr", 0.6573, 0.9379, 0.4794], ["Y", 0.9245, 0.0435, 0.5722], ["O", 0.7496, 0.6096, 0.8228], ["Y", 0.845, 0.0248, 0.2522], ["O", 0.3138, 0.8392, 0.2053], ["O", 0.0295, 0.9175, 0.4623], ["O", 0.0797, 0.1626, 0.5162], ["O", 0.5316, 0.9, 0.7949], ["O", 0.0625, 0.4, 0.5214], ["Y", 0.8276, 0.4947, 0.21], ["O", 0.0051, 0.1779, 0.7479], ["Zr", 0.4238, 0.9605, 0.9356], ["O", 0.735, 0.5609, 0.5873]]}, "structure_after_r2scan": {"lattice_angstrom": [[11.005, 0.011, -0.303], [0.011, 10.96, -0.005], [-0.303, -0.005, 10.968]], "sites_fractional": [["O", 0.2305, 0.5818, 0.9731], ["Zr", 0.2656, 0.2151, 0.9823], ["O", 0.5211, 0.7743, 0.0371], ["O", 0.2142, 0.3197, 0.1348], ["Zr", 0.8821, 0.4459, 0.5341], ["Zr", 0.0005, 0.0033, 0.8695], ["O", 0.9796, 0.6438, 0.1995], ["Zr", 0.0942, 0.5266, 0.111], ["O", 0.5075, 0.5726, 0.6244], ["O", 0.9928, 0.6379, 0.9679], ["Y", 0.6559, 0.2565, 0.4189], ["O", 0.3195, 0.5783, 0.4723], ["O", 0.7744, 0.9144, 0.0899], ["O", 0.9895, 0.6239, 0.7249], ["O", 0.1343, 0.719, 0.4162], ["Y", 0.1467, 0.984, 0.1651], ["Y", 0.7021, 0.9822, 0.9067], ["Y", 0.1379, 0.5867, 0.5655], ["O", 0.7572, 0.6746, 0.0987], ["Y", 0.3271, 0.4717, 0.8349], ["O", 0.555, 0.0967, 0.5462], ["O", 0.4907, 0.3346, 0.6807], ["Zr", 0.9572, 0.7828, 0.3878], ["Y", 0.9545, 0.2441, 0.0689], ["O", 0.0737, 0.9126, 0.7341], ["O", 0.3033, 0.814, 0.9351], ["O", 0.7841, 0.8718, 0.3421], ["O", 0.765, 0.3697, 0.8507], ["O", 0.4172, 0.3218, 0.0088], ["Zr", 0.478, 0.1483, 0.7056], ["Zr", 0.9104, 0.7831, 0.0662], ["O", 0.8573, 0.8564, 0.8684], ["Y", 0.3923, 0.4023, 0.2059], ["O", 0.9408, 0.6052, 0.4697], ["O", 0.2503, 0.4272, 0.648], ["O", 0.2034, 0.308, 0.8366], ["O", 0.6894, 0.4409, 0.0869], ["O", 0.9517, 0.376, 0.7086], ["O", 0.6273, 0.1695, 0.8327], ["Zr", 0.3037, 0.7274, 0.3644], ["Zr", 0.6369, 0.4616, 0.7235], ["Y", 0.6407, 0.7987, 0.2196], ["Y", 0.2367, 0.0187, 0.4984], ["O", 0.4899, 0.7055, 0.3343], ["O", 0.472, 0.5577, 0.1062], ["O", 0.3688, 0.1068, 0.8538], ["Zr", 0.3893, 0.4176, 0.5279], ["O", 0.3027, 0.171, 0.6251], ["Y", 0.1298, 0.7387, 0.847], ["Zr", 0.1292, 0.2767, 0.6557], ["O", 0.3447, 0.8452, 0.5142], ["O", 0.5569, 0.0397, 0.0508], ["O", 0.312, 0.3373, 0.3833], ["O", 0.2666, 0.6608, 0.7252], ["O", 0.0212, 0.1326, 0.2249], ["O", 0.7225, 0.6373, 0.3379], ["O", 0.5439, 0.4384, 0.4235], ["Zr", 0.9133, 0.5008, 0.8487], ["Y", 0.6162, 0.2522, 0.0386], ["O", 0.5207, 0.5172, 0.8571], ["O", 0.7291, 0.3179, 0.6103], ["O", 0.2551, 0.5843, 0.212], ["Y", 0.4348, 0.7609, 0.6725], ["O", 0.8665, 0.8464, 0.5474], ["O", 0.0087, 0.4093, 0.975], ["O", 0.8054, 0.3775, 0.383], ["O", 0.0967, 0.1178, 0.9897], ["Y", 0.8141, 0.7404, 0.6962], ["Zr", 0.8108, 0.2135, 0.7518], ["O", 0.2644, 0.0793, 0.3202], ["O", 0.3164, 0.0506, 0.0756], ["O", 0.9821, 0.8759, 0.2162], ["O", 0.8564, 0.1178, 0.918], ["O", 0.0022, 0.4009, 0.2136], ["Zr", 0.6197, 0.5879, 0.0026], ["O", 0.7797, 0.1983, 0.1439], ["Y", 0.4431, 0.0698, 0.2377], ["O", 0.7917, 0.0975, 0.4363], ["Zr", 0.349, 0.6957, 0.0805], ["O", 0.5719, 0.9574, 0.3352], ["O", 0.0659, 0.8756, 0.996], ["O", 0.624, 0.7868, 0.5728], ["O", 0.7762, 0.0371, 0.6816], ["O", 0.531, 0.2453, 0.2403], ["Zr", 0.5999, 0.6184, 0.4585], ["Y", 0.1246, 0.2737, 0.3345], ["Zr", 0.6802, 0.9533, 0.4932], ["Y", 0.954, 0.025, 0.5737], ["O", 0.7431, 0.6021, 0.8416], ["Y", 0.8453, 0.0377, 0.2465], ["O", 0.2959, 0.8285, 0.2029], ["O", 0.0567, 0.9346, 0.4378], ["O", 0.0901, 0.1626, 0.5103], ["O", 0.5167, 0.9209, 0.7925], ["O", 0.0633, 0.3946, 0.5062], ["Y", 0.8253, 0.5102, 0.2307], ["O", 0.9966, 0.1516, 0.7329], ["Zr", 0.4207, 0.9552, 0.9483], ["O", 0.7443, 0.5583, 0.6042]]}, "run_times": ["r²SCAN and HSE06 on the channel's crystal in our DFT code (4 atoms): 11 s on 16 vCPUs (Intel Xeon).", "melt, quench and vibrations of the glass with PET-MAD, 6 runs (99 atoms): 1,968 to 2,516 s each on 4 vCPUs (AMD EPYC).", "r²SCAN relaxation of the glass in our DFT code, 6 runs (99 atoms): 97 to 996 s each on 16 vCPUs (AMD EPYC, Intel Xeon).", "levels of the glass in our DFT code, once with HSE06 and twice with dielectric-dependent PBE0, 6 runs (99 atoms): 216 to 471 s each on 16 vCPUs (AMD EPYC, Intel Xeon).", "melt and quench of the insulator on the channel with PET-MAD, 10 runs (276 atoms): 703 to 1,451 s each on 16 vCPUs (AMD EPYC, Intel Xeon).", "r²SCAN relaxation of the stack in our DFT code, 10 runs (366 atoms): 342 to 934 s each on 16 vCPUs (AMD EPYC, Intel Xeon)."]}